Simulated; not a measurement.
{"material": "amorphous Ga₀.₇Tb₀.₃O₁.₅ on 4H-SiC", "family": "amorphous insulators on GaN and silicon carbide", "design": {"channel": "4H-SiC", "host": "Ga", "guest": "Tb", "share": 0.3, "nitrogen": 0}, "what": "band alignment of amorphous Ga₀.₇Tb₀.₃O₁.₅ on 4H-SiC(0001)", "method": "The line-up is the mean of 10 stacks in r²SCAN, and the insulator's edges are the median of 6 vibrating cells in dielectric-dependent PBE0. All were quenched with the learned potential PET-MAD. The channel's edges are HSE06's, with spin–orbit coupling. The code is our DFT code, but for the channel's lattice and spin–orbit shift and the permittivity, which are VASP's. The interfaces are abrupt, with no interlayer. A stack has a gap if r²SCAN gives it over 0.3 eV at its one k-point. The others are averaged in, and the barriers are unsound if they are the majority. The optical permittivity is from r²SCAN in VASP.", "check_against_measurements": {"summary": "Barriers for holes were compared with 18 photoemission values from three groups, mostly of simple oxides on GaN. A change of insulator within one group's values was 0.63 eV off, against 1.03 eV for predicting no change, but among the metal oxides alone it was hardly better than predicting no change. Barriers for electrons failed the same check (1.6 eV off, no better than no change), and oxynitrides, the interface's own dipole and the other properties are unchecked.", "properties": {"barrier for holes": {"bar": "missed, with an error in a change of 0.63 eV, where 0.5 was allowed and predicting no change gives 1.03", "least_change_taken_as_resolved": "0.65 eV"}}, "failed": {"barrier for electrons": "an error in a change of 1.63 eV, against a bar of 0.50 and 1.60 for predicting no change"}}, "known_limit": "Against 12 measured cases on GaN and SiC, ten of this method's conduction edges were within about 0.8 eV, as often high as low. MgO's was about 3 eV too low, and that of an oxide of Al and Ti 1.5 eV too high. So a change in the barrier for electrons between insulators was no better than predicting none. Where our DFT code holds a lanthanide's 4f shell in the core, it uses pslibrary's PAW files with an added f projector. That projector was set by agreement with VASP, so a repeat in VASP isn't wholly independent.", "caveats": ["The learned potential treated Tb as Y. DFT has Tb with its 4f shell in the core, so the edges leave out any 4f levels.", "By our own rule, a cell is partly crystallised if its cations' strongest Bragg peak is over half a perfect crystal's. Glassy ones have 0.15 to 0.4 of it, and some lie between.", "The hybrid's gaps of these glasses can miss those of real films by about 2 eV either way. Silica's is 9.9 eV against a measured 8.9 (Afanas'ev and Stesmans, 2000), and MgO's barriers on GaN are 2.3 eV for holes and 0.1 for electrons, against a measured 1.2 and 2.8 (Supardan and colleagues, 2019)."], "percent_of_stacks_with_a_gap": 100.0, "channel_gap_ev": 3.137, "values": {"electron_barrier_ev": -0.471, "hole_barrier_ev": 2.436, "insulator_gap_ev": 5.102, "density_g_cm3": 5.882, "optical_permittivity": 3.443}, "standard_errors_of_sampling": {"electron_barrier_ev": 0.09, "hole_barrier_ev": 0.091, "insulator_gap_ev": 0.065, "density_g_cm3": 0.035, "optical_permittivity": 0.021}, "partly_crystallised_but_counted_with_the_rest": {"stacks": "0 of 10", "cells_of_the_glass": "0 of 6"}, "definitions": "The barrier for holes is the channel's valence edge less the insulator's, and that for electrons is the insulator's conduction edge less the channel's. By our own rule, the glass's valence edge passes over one filled level for every 20 anions, which in oxides usually puts it 0.2 to 0.7 eV under the highest, and with nitrogen can put it further. Its conduction edge passes over up to as many empty levels that are spread over fewer than ten atoms.", "run_times": ["r²SCAN and HSE06 on the channel's crystal in our DFT code (8 atoms): 8 s on 16 vCPUs (Intel Xeon).", "melt, quench and vibrations of the glass with PET-MAD, 6 runs (115 atoms): 1,170 to 2,497 s each on 4 vCPUs (AMD EPYC, Intel Xeon).", "r²SCAN relaxation of the glass in our DFT code, 6 runs (115 atoms): 179 to 767 s each on 16 vCPUs (Intel Xeon).", "levels of the glass in our DFT code, once with HSE06 and twice with dielectric-dependent PBE0, 6 runs (115 atoms): 615 to 2,242 s each on 16 vCPUs (Intel Xeon).", "melt and quench of the insulator on the channel with PET-MAD, 10 runs (280 atoms): 1,416 to 3,960 s each on 16 vCPUs (AMD EPYC).", "r²SCAN relaxation of the stack in our DFT code, 10 runs (376 atoms): 241 to 422 s each on 16 vCPUs (Intel Xeon)."]}